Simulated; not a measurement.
{"formula": "TaV5Mn6", "space_group": "Cmmm", "property": "magnetic ground state among collinear orders", "method": {"name": "r²SCAN", "program": "dft", "known_error": "On metals of V to Ni other than oxides and halides in our tests, it told rightly whether a magnet has a net moment or is an antiferromagnet in 82 of 96, made strong magnets' net moments 14% too large on average, and gave moments to 13 of 22 that have no magnetic order. Its competing phases and elements may have used any of our builds. Put on one zero, their energies agreed within 0.13 meV per atom in nine of ten, but about one magnetic run in fifty ended in another state."}, "notes": ["The moments are spins alone, and a site's is that within a sphere whose radius is about 0.4 of its atom's shortest bond.", "A label such as V1 counts that element's sites, in the structure's order.", "The values with spin–orbit coupling rest on a further run, with no atom moved and the spins started along c. All the others leave it out.", "The polarisation is averaged over about 0.1 eV.", "Moments that are too large can reverse the polarisation's sign, as they do in iron.", "In our tests r²SCAN made most magnetic metals' net moments too large, a few by over half. A weak moment can be several times too large, and even a large one may not be real.", "The magnetic orders were compared without spin–orbit coupling, which is strong on Ta, and can change which is lowest.", "r²SCAN's large moments on V made several metals' volumes over 5% too large in our tests."], "caution": "Some of these results are doubtful; see the notes after them.", "structure": {"cell": {"a": 4.237, "b": 12.721, "c": 5.997}, "sites": [["Ta", "2a", 0, 0, 0], ["V", "2d", 0, 0, 0.5], ["V", "4i", 0, 0.3324, 0], ["V", "4j", 0, 0.3334, 0.5], ["Mn", "4l", 0, 0.5, 0.2551], ["Mn", "8n", 0, 0.1687, 0.2534]], "relaxed_in": "r²SCAN", "starting_structure": "a calculated one from the Alexandria database"}, "values": {"magnetic_order": "ferrimagnetic", "kind_of_order_is_decided_in_this_method": true, "net_moment_μB_per_formula_unit": 2.0, "magnetisation_T": 0.14, "site_moments_μB": {"Ta": -0.71, "V1": -1.93, "V2": -1.96, "V3": -1.93, "Mn1": 2.42, "Mn2": 2.58}, "spin_polarisation_at_fermi_level_percent": 17, "with_spin_orbit": {"sizes_of_spin_moments_μB": {"Ta": 0.69, "V": 1.94, "Mn": {"from": 2.46, "to": 2.62}}, "net_spin_moment_μB_per_formula_unit": 2.29}, "without_it_on_the_same_k_points": {"sizes_of_spin_moments_μB": {"Ta": 0.69, "V": 1.94, "Mn": {"from": 2.47, "to": 2.62}}, "net_spin_moment_μB_per_formula_unit": 2.25}, "list_of_orders": [{"order": "the ground state's order (spins opposed in all of the Mn2–V3 pairs at 2.56 Å and all of the Mn1–V1 pairs at 2.58 Å)", "energy_meV_per_magnetic_atom": 0}, {"order": "spins opposed in none of the Mn2–V3 pairs at 2.56 Å and all of the Mn1–V1 pairs at 2.58 Å (0.8 to 1.3 μB on V and 1.0 to 1.5 μB on Mn)", "energy_meV_per_magnetic_atom": 165}, {"order": "no moments", "energy_meV_per_magnetic_atom": 173}]}, "ground_state": {"method": "r²SCAN", "program": "dft", "energy_above_hull_meV_per_atom": 44}, "notes_on_the_results": {"notes": ["By their coarse meshes of k-points, the list's energies can be several meV off.", "Spins are opposed in all of the Mn2–V3 pairs at 2.56 Å and in all of the Mn1–V1 pairs at 2.58 Å.", "This is the lowest state found from 95 collinear starts. The list's distances and energies, per V or Mn atom, are from rougher runs with fewer k-points, on the structure relaxed from parallel spins. Some spins of a parallel start turned over by themselves, so there is no relaxed parallel state to compare with."]}}